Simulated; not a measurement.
{"formula": "SrCaRu", "space_group": "C2/m", "property": "Bader charges", "method": {"name": "r²SCAN+rVV10, with Bader's analysis of the density", "program": "our DFT code", "known_error": "In our tests on over 100 crystals, our DFT code's and VASP's mean charges of an element differed by 0.01 e in the median, and by about 0.3 e at most, in perchlorates, where our DFT code's match a calculation with all the electrons."}, "notes": ["A Bader charge is not an oxidation state: in a salt it's usually smaller, and in an alloy it also counts how the atoms share the space.", "Our own script averages the atoms' charges, and gives any maximum of the density on a bond between two like atoms of a non-metal or metalloid to those atoms.", "Electrons between the atoms, as in an electride, count as an atom's unless the density has a maximum there."], "values": {"mean_charges_e": {"Sr": 1.11, "Ca": 0.57, "Ru": -1.69}, "mean_basin_volumes_Å3": {"Sr": 26.5, "Ca": 35.6, "Ru": 38.8}}, "structure": {"cell": {"a": 15.949, "b": 4.244, "c": 6.131, "beta": 103.46}, "sites": [["Sr", "4i", 0.1551, 0, 0.3318], ["Ca", "4i", 0.4108, 0, 0.1963], ["Ru", "4i", 0.2386, 0, 0.9174]], "relaxed_in": "r²SCAN+rVV10", "starting_structure": "a calculated one from the Alexandria database"}, "ground_state": {"method": "r²SCAN+rVV10", "program": "our DFT code", "energy_above_hull_meV_per_atom": 107, "magnetic_order": "none"}, "run_times": {"this_property": ["Our DFT code, r²SCAN+rVV10 single point with Bader charges (6 atoms, 540 k-points): 12 s on 16 vCPUs (AMD EPYC)."]}}